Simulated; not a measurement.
{"formula": "Y3HfCo8", "space_group": "R3m", "property": "plasma frequency and Fermi velocity", "method": {"name": "r²SCAN", "program": "The DFT code and BoltzTraP2 26.3.1", "known_error": "In our tests on 28 metals, its plasma frequencies missed the measured ones by 13% in the median and were mostly too high, most of all in the magnets Fe and FeSn, at 1.7 and 2.6 times the measured."}, "notes": ["BoltzTraP2 interpolated the bands from 396 irreducible k-points. The sums over the Fermi surface are at 300 K, without spin–orbit coupling. The plasma frequency is Drude's, unscreened. All electrons are taken to have one mean free path λ, which isn't calculated. Correlations that make electrons heavier are left out.", "These are the figures of the magnetic order that is given, and can change much with that order.", "The remaining notes are on the crystal's structure and ground state.", "r²SCAN puts the magnetic metals Cr, Fe and Co too low in energy beside many of their compounds, so one that has been made can seem unstable, most of all where that element is among its competing phases.", "r²SCAN can give a metal moments that are too large, or that the real one lacks, and can choose the wrong order."], "values": {"plasma_frequency_eV": 2.72, "rms_fermi_velocity_1e5_m_per_s": 2.4, "resistivity_times_mean_free_path_1e-16_ohm_m2": 18.8, "lowest_plasma_frequency_eV": 2.59, "highest_plasma_frequency_eV": 2.78, "resistivity_times_mean_free_path_along_best_axis_1e-16_ohm_m2": 17.9, "resistivity_times_mean_free_path_along_worst_axis_1e-16_ohm_m2": 20.8, "spin_polarisation_of_current_percent": 38}, "structure": {"cell": {"a": 5.068, "c": 24.23}, "sites": [["Y", "3a", 0, 0, 0], ["Y", "3a", 0, 0, 0.1265], ["Y", "3a", 0, 0, 0.498], ["Hf", "3a", 0, 0, 0.624], ["Co", "3a", 0, 0, 0.3115], ["Co", "3a", 0, 0, 0.8115], ["Co", "9b", 0.164, 0.836, 0.8984], ["Co", "9b", 0.1703, 0.8297, 0.3918]], "relaxed_in": "r²SCAN", "starting_structure": "a calculated one from the Alexandria database"}, "ground_state": {"method": "r²SCAN", "program": "dft", "energy_above_hull_meV_per_atom": 76, "magnetic_order": "ferromagnetic"}, "notes_on_the_results": {"notes": ["The plasma frequency is 2.78 eV in the ab plane and 2.59 along c, with a root mean square of 2.72.", "The resistivity times λ is 17.9 × 10⁻¹⁶ Ω m² in the ab plane and 20.8 along c, with a harmonic mean of 18.8.", "The mean plasma frequency is 2.26 eV for the majority spin and 1.52 eV for the minority spin, which add in squares. In these sums the two spins have 0.24 and 0.49 states per eV and atom, with root-mean-square velocities of 3.47 and 1.64 × 10⁵ m/s. With one relaxation time, the current's spin polarisation is 38%, in favour of the majority spin."]}, "run_times": {"this_property": ["r²SCAN single point with band energies, 5 runs (12 atoms, 500 k-points, spin-polarised): from 44 s (bands at 58 k-points) to 99 s (bands at 396 k-points) on 16 vCPUs, summing to 5.5 min.", "BoltzTraP2, band interpolation and Boltzmann transport, 3 runs (12 atoms): from 5 s (19 bands, 58 irreducible k-points) to 6 s (20 bands, 396 irreducible k-points) on 4 vCPUs (AMD EPYC), summing to 17 s.", "Together these used 89 vCPU-minutes."]}}